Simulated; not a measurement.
{"material": "ScIn₃ on CdZnTe₂(001)", "family": "metallic compounds on III–V and II–VI semiconductors", "design": {"semiconductor": "CdZnTe2", "face": "(001)", "contact": "ScIn3"}, "name": "ScIn₃ on CdZnTe₂(001)", "semiconductor": "CdZnTe2", "semiconductor_face": "(001)", "contact": "ScIn3", "contact_structure": "relaxed from COD 1539387", "contact_space_group": "Pm-3m", "spin": "none, so any magnetic order is left out", "terminating_element": null, "segregated_element": null, "method": "Periodic cells of alternating semiconductor and contact, each with two interfaces and its own orientation of the contact, which takes the strain. The learned potential PET-MAD chose each cell's endings and arrangement. Our DFT code then relaxed all but the semiconductor's middle in r²SCAN (PAW, 480 eV). A barrier joins r²SCAN's Fermi level to the bulk's HSE06 band edges through the electrostatic potential in that middle, with spin–orbit coupling in the valence edge. It and the interface energy are means of the cell's two interfaces. The interface energy is against the bulk semiconductor and the strained contact, whose strain energy is the learned potential's, at the chemical potentials given, which are in the middle of any range that is left free, and against the pure element for any added atoms. That with no reservoir has each cell at the potentials that favour it least, of those that the two crystals allow with the difference between the two mixed elements held as given. A relaxation has settled once its forces are under 0.12 eV/Å and the next step promises under 0.03 eV, or once they are under 0.35 eV/Å and two steps have gained under 0.03 eV.", "check_against_measurements": {"summary": "This method failed its comparison with measurements on such contacts. Against 47 published barriers of cleanly laid contacts on III–V crystals, nearly all pure metals and two on an antimony-covered face, it was 0.30 eV off (root mean square), and 0.19 eV too low on average. The difference between two contacts on one crystal was 0.22 eV off, which is worse than the 0.17 eV of predicting none, though the difference between two semiconductors under one metal did beat that. These compounds, the ordered alloys and interface energies are unchecked. So these values are this method's, and aren't known to be a real contact's.", "properties": {}}, "notes": ["every interface is clean and at 0 K; the search lets the outer 3 to 4 Å of each crystal mix, which for a reactive metal can take up most or all of the contact, as that may be only 11 Å thick", "the search is short and can miss the lowest arrangement, and the barriers have no image lowering or band bending", "the k-mesh is shifted to leave out the zone's centre, so states at a band's very edge aren't sampled; a negative barrier means that the Fermi level lies in the band, and its size is rough", "VASP supplied the band edges' small steps from the k-mesh to the true extrema, and the spin–orbit shift", "the two mixed elements' chemical potentials differ as the energies of formation of CdTe and ZnTe do, or as nearly as the contact allows", "CdZnTe₂ is an ordered crystal, which stands for the alloy with equal parts", "a parent compound's calculated gap is 0.2 to 0.4 eV too narrow, so this crystal's is probably narrower than the real alloy's", "the comparison with measurements above has no II–VI crystal; in a separate one, electron barriers on ZnS, ZnTe and CdTe were nearly 0.4 eV too low"], "caution": "Some of these results are doubtful; see the notes after them.", "electron_barrier_eV": 0.4, "hole_barrier_eV": 1.07, "hse06_band_gap_eV": 1.48, "interface_energy_J_per_m2": 0.04, "interface_energy_with_no_reservoir_J_per_m2": 0.81, "values_are": "means over the cells", "cells_without_a_result": 0, "barrier_standard_error_eV": 0.93, "barrier_standard_error_is": "from the difference between a cell's two interfaces", "chemical_potentials_against_the_elements_eV": {"Cd": -0.56, "Zn": -0.56, "Te": -0.56, "Sc": -0.81, "In": -0.27}, "cells": [{"contact_face": "(100)", "contact_strains_percent": [-0.5, -0.5], "area_angstrom2": 39.9, "formula": "Cd8In19Sc9Te19Zn8", "electron_barrier_eV": 0.4, "hole_barrier_eV": 1.07, "interface_energy_J_per_m2": 0.04, "rough_electron_barriers_at_the_semiconductors_upper_and_lower_faces_from_the_field_in_its_middle_eV": [1.34, -0.53], "k_mesh": [4, 4, 1], "largest_force_eV_per_angstrom": 0.07, "relaxation_settled": true, "thickest_mixed_layer_angstrom": 2.8, "contact_atoms": 28, "contact_atoms_over_3.6_angstrom_from_the_semiconductors": 17, "structure_from_the_learned_potential": {"lattice_angstrom": [[4.468, 4.468, 0.0], [-4.468, 4.468, 0.0], [0.002, -4.465, 44.734]], "species": ["In", "In", "In", "In", "Sc", "Sc", "In", "In", "Cd", "Te", "Te", "Sc", "Cd", "Te", "Te", "Zn", "Zn", "Te", "Te", "Cd", "Cd", "Te", "Te", "Zn", "Zn", "Te", "Te", "Cd", "Cd", "Te", "Te", "Zn", "Zn", "Te", "Te", "Cd", "Cd", "Te", "Te", "Zn", "Zn", "Te", "Te", "Te", "In", "Sc", "Sc", "In", "In", "In", "In", "Sc", "Sc", "In", "In", "In", "In", "In", "In", "Sc", "Sc", "In", "In"], "cartesian_positions_angstrom": [[-0.014, 4.478, -18.01], [4.453, 4.479, -17.957], [2.222, 2.244, -17.946], [2.219, 6.712, -17.939], [-2.204, 4.486, -15.805], [2.18, 4.468, -15.805], [-0.016, 2.311, -15.626], [-0.003, 6.644, -15.624], [4.454, 4.481, -13.848], [-1.889, 4.431, -12.729], [1.855, 4.484, -12.738], [2.236, 6.686, -11.109], [-2.232, 6.698, -11.057], [0.045, 6.728, -9.326], [-0.046, 2.214, -9.327], [0.002, 0.007, -7.783], [0.003, 4.472, -7.814], [2.234, 4.468, -6.376], [-2.234, 4.468, -6.376], [2.234, 2.234, -4.653], [2.234, 6.702, -4.653], [0.0, 6.702, -2.929], [0.0, 2.234, -2.929], [0.0, 0.0, -1.464], [0.0, 4.468, -1.464], [2.234, 4.468, 0.0], [-2.234, 4.468, 0.0], [2.234, 2.234, 1.724], [2.234, 6.702, 1.724], [0.0, 6.702, 3.447], [0.0, 2.234, 3.447], [0.0, 0.0, 4.912], [0.0, 4.468, 4.912], [2.234, 4.468, 6.376], [-2.234, 4.468, 6.376], [2.229, 2.235, 8.111], [2.254, 6.702, 8.112], [0.004, 6.694, 9.813], [0.006, 2.226, 9.847], [0.006, 8.905, 11.312], [0.004, 4.476, 11.311], [2.24, 4.463, 12.738], [-2.23, 4.46, 12.74], [-0.004, 6.692, 15.219], [-0.01, 2.236, 15.267], [2.216, 4.472, 15.491], [-2.234, 4.476, 15.494], [2.202, 2.244, 17.754], [4.456, 4.488, 17.756], [-2.225, 2.243, 17.754], [-0.012, 4.464, 17.763], [2.223, 4.477, 19.997], [-2.243, 4.479, 19.997], [-0.011, 2.244, 20.025], [-0.01, 6.715, 19.984], [2.224, 6.712, 22.251], [2.218, 2.244, 22.252], [-0.012, 0.016, 22.248], [-0.012, 4.476, 22.248], [2.231, 4.478, 24.498], [-2.249, 4.479, 24.496], [-0.01, 2.26, 24.51], [-0.011, 6.701, 24.508]]}, "structure_relaxed_in_r2scan": {"lattice_angstrom": [[4.468, 4.468, 0.0], [-4.468, 4.468, 0.0], [0.0, -4.442, 44.654]], "species": ["In", "In", "In", "In", "Sc", "Sc", "In", "In", "Cd", "Te", "Te", "Sc", "Cd", "Te", "Te", "Zn", "Zn", "Te", "Te", "Cd", "Cd", "Te", "Te", "Zn", "Zn", "Te", "Te", "Cd", "Cd", "Te", "Te", "Zn", "Zn", "Te", "Te", "Cd", "Cd", "Te", "Te", "Zn", "Zn", "Te", "Te", "Te", "In", "Sc", "Sc", "In", "In", "In", "In", "Sc", "Sc", "In", "In", "In", "In", "In", "In", "Sc", "Sc", "In", "In"], "cartesian_positions_angstrom": [[-0.01, 4.447, -18.036], [4.458, 4.481, -18.0], [2.197, 2.231, -17.992], [2.249, 6.698, -17.988], [-2.22, 4.484, -15.85], [2.198, 4.464, -15.848], [-0.017, 2.356, -15.601], [-0.004, 6.63, -15.688], [4.458, 4.468, -13.896], [-1.892, 4.46, -12.723], [1.873, 4.481, -12.72], [2.234, 6.704, -11.106], [-2.239, 6.703, -11.047], [0.03, 6.723, -9.311], [-0.034, 2.218, -9.306], [-0.0, 0.002, -7.799], [-0.0, 4.472, -7.82], [2.234, 4.468, -6.376], [-2.234, 4.468, -6.376], [2.234, 2.234, -4.653], [2.234, 6.702, -4.653], [0.0, 6.702, -2.929], [0.0, 2.234, -2.929], [0.0, 0.0, -1.464], [0.0, 4.468, -1.464], [2.234, 4.468, 0.0], [-2.234, 4.468, 0.0], [2.234, 2.234, 1.724], [2.234, 6.702, 1.724], [0.0, 6.702, 3.447], [0.0, 2.234, 3.447], [0.0, 0.0, 4.912], [0.0, 4.468, 4.912], [2.234, 4.468, 6.376], [-2.234, 4.468, 6.376], [2.22, 2.234, 8.133], [2.253, 6.701, 8.133], [0.002, 6.69, 9.81], [0.002, 2.225, 9.855], [0.002, 8.894, 11.331], [0.001, 4.486, 11.337], [2.24, 4.455, 12.756], [-2.238, 4.452, 12.758], [-0.005, 6.662, 15.214], [-0.007, 2.237, 15.36], [2.213, 4.472, 15.531], [-2.231, 4.473, 15.533], [2.202, 2.249, 17.76], [4.458, 4.492, 17.745], [-2.22, 2.249, 17.762], [-0.01, 4.463, 17.759], [2.232, 4.48, 20.015], [-2.254, 4.482, 20.016], [-0.011, 2.245, 19.946], [-0.01, 6.719, 19.952], [2.239, 6.715, 22.217], [2.208, 2.247, 22.215], [-0.011, 0.008, 22.221], [-0.011, 4.495, 22.208], [2.226, 4.479, 24.437], [-2.245, 4.485, 24.437], [-0.01, 2.257, 24.46], [-0.008, 6.701, 24.402]]}}], "notes_on_the_results": {"notes": ["in cell 1 the two interfaces together are rich in the semiconductor's anions, as the search could choose among a face's endings and add atoms; a real contact with fewer to draw on could have another barrier", "at electron barriers under 0.16 eV the Fermi level is inside r²SCAN's own conduction band, whose electrons may hold the barrier up", "in its cell the two crystals have mixed, so the interface isn't abrupt: the barrier there is that of the mixed layer found, and not of the contact's own crystal and face, and the interface energy includes the heat of that reaction, as far as this thin cell and short search let it go", "the search could add or remove atoms at the chemical potentials given, as if from a reservoir, and the interface energy includes what that gained; had the two crystals been their only source, with pure elements left over or the alloy's proportions shifted, the same cells would give 0.81 J/m², or less if those elements reacted in turn", "along (001) this ordered alloy is a stack of pure planes, and the search tried only three of each face's four endings, so which parent compound's layer meets the contact, and a surplus of up to a plane, may come from that limit or from only a slight preference"]}, "run_times": ["structure search with the learned potential PET-MAD (63 atoms): 348 s on 16 vCPUs (AMD EPYC).", "r²SCAN relaxation in our DFT code (63 atoms): 77 s on 16 vCPUs (Intel Xeon).", "r²SCAN single point in our DFT code (63 atoms): 178 s on 16 vCPUs (AMD EPYC)."]}